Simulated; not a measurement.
{"series": "Capture at the (+3/+2) level of Mo on a cation's site, in several hosts", "what_changes": "the host", "about": "These values are gathered from the members' own records, and the series may have further members that aren't given here. A pair of members is compared in the methods that have both. The methods disagree on it if two put it in opposite orders, each by more than any stated margin, and it's otherwise too close to tell if one is within that margin. Signs are counted likewise. A percentage is null where the mean size is within the margin. Agreement between methods doesn't show that they're right.", "quantities": [{"quantity": "the level above the valence band, in eV", "methods_and_checks": ["DFT, in supercells of 120 to 224 sites, with the screened hybrid HSE06, r²SCAN with 1/ε∞ of exact exchange (DD-r²SCAN), the middle-range hybrid HISS and plain r²SCAN. Each has its own band edges and its own curves, along the line between the two charges' minima. A small v is a vacancy. HSE06's levels passed their lab check, missing 55 measured ones, mostly in Si, Ge and GaN, by 0.13 eV on average (10% of the gap), while HISS's and r²SCAN's failed it. HSE06's differences within a host missed by 0.14 eV, nearly their own mean size, its only three in oxides were about 0.4 eV too shallow, and no gate oxide or silicon nitride was checked."], "members": [{"member": "Mo_Zn in wurtzite ZnO", "HSE06": 1.1, "DD-r²SCAN": 1.35, "HISS": 1.33, "r²SCAN": 0.35}, {"member": "Mo_In in bixbyite In₂O₃", "note": "It lies on site 2 of In's 2 kinds (6 O at a mean 2.19 Å in the crystal).", "HSE06": 1.61, "DD-r²SCAN": 1.92, "HISS": 1.81, "r²SCAN": 1.06}, {"member": "Mo_Ga in wurtzite GaN", "HSE06": 0.85, "DD-r²SCAN": 1.01, "HISS": 0.97, "r²SCAN": 0.46}, {"member": "Mo_Al in wurtzite AlN", "HSE06": 1.0, "DD-r²SCAN": 1.35, "HISS": 1.2, "r²SCAN": 0.59}, {"member": "Mo_Al in α-Al₂O₃", "note": "Its own record has further notes.", "HSE06": 1.44, "DD-r²SCAN": 2.13, "HISS": 1.68, "r²SCAN": 0.9}], "agreement": {"margin": 0.03, "all methods": {"on_each_member's_sign": {"agree": 5, "disagree": 0}, "on_each_pair's_order": {"agree": 7, "disagree": 3}}, "DD-r²SCAN against HSE06": {"on_each_member's_sign": {"agree": 5, "disagree": 0}, "on_each_pair's_order": {"agree": 8, "disagree": 1, "too_close_to_tell": 1}, "mean_difference": 0.352, "mean_absolute_difference_as_percent_of_the_mean_size": 29.3, "mean_absolute_difference_in_changes_between_members_as_percent_of_their_mean_size": 59.2}, "HISS against HSE06": {"on_each_member's_sign": {"agree": 5, "disagree": 0}, "on_each_pair's_order": {"agree": 10, "disagree": 0}, "mean_difference": 0.198, "mean_absolute_difference_as_percent_of_the_mean_size": 16.5, "mean_absolute_difference_in_changes_between_members_as_percent_of_their_mean_size": 13.8}, "r²SCAN against HSE06": {"on_each_member's_sign": {"agree": 5, "disagree": 0}, "on_each_pair's_order": {"agree": 8, "disagree": 2}, "mean_difference": -0.528, "mean_absolute_difference_as_percent_of_the_mean_size": 44.0, "mean_absolute_difference_in_changes_between_members_as_percent_of_their_mean_size": 43.9}}}, {"quantity": "the mean of the two charges' relaxation energies, in eV", "methods_and_checks": ["DFT, in supercells of 120 to 224 sites, with the screened hybrid HSE06, r²SCAN with 1/ε∞ of exact exchange (DD-r²SCAN), the middle-range hybrid HISS and plain r²SCAN. Each has its own band edges and its own curves, along the line between the two charges' minima. A small v is a vacancy. These missed their lab check: 20 in HSE06, mostly in GaN, were too large by 0.17 eV on average (53% of their mean), as an offset and not a factor, though changes within a host were good to 28%."], "members": [{"member": "Mo_Zn in wurtzite ZnO", "note": "r²SCAN's rests on an extended curve.", "HSE06": 1.03, "DD-r²SCAN": 1.07, "HISS": 1.14, "r²SCAN": 0.87}, {"member": "Mo_In in bixbyite In₂O₃", "note": "It lies on site 2 of In's 2 kinds (6 O at a mean 2.19 Å in the crystal). r²SCAN's rests on an extended curve.", "HSE06": 0.89, "DD-r²SCAN": 0.94, "HISS": 1.02, "r²SCAN": 0.72}, {"member": "Mo_Ga in wurtzite GaN", "HSE06": 0.63, "DD-r²SCAN": 0.65, "HISS": 0.72, "r²SCAN": 0.55}, {"member": "Mo_Al in wurtzite AlN", "HSE06": 0.78, "HISS": 0.87, "r²SCAN": 0.71}, {"member": "Mo_Al in α-Al₂O₃", "note": "Its own record has further notes.", "HSE06": 1.2, "DD-r²SCAN": 1.31, "HISS": 1.31, "r²SCAN": 1.08}]}, {"quantity": "the classical barrier to capturing an electron, in eV, where the level is in the gap and the curves give one under 2.5", "methods_and_checks": ["DFT, in supercells of 120 to 224 sites, with the screened hybrid HSE06, r²SCAN with 1/ε∞ of exact exchange (DD-r²SCAN), the middle-range hybrid HISS and plain r²SCAN. Each has its own band edges and its own curves, along the line between the two charges' minima. A small v is a vacancy. These missed their lab check: half of 16 in HSE06 were 0.12 to 2.3 eV where the measured activation energy is under 0.09, so a high one doesn't show that the real capture is slow."], "members": [{"member": "Mo_Zn in wurtzite ZnO", "note": "HSE06's, DD-r²SCAN's and r²SCAN's rest on an extended curve.", "HSE06": 0.03, "r²SCAN": 0.0}, {"member": "Mo_In in bixbyite In₂O₃", "note": "It lies on site 2 of In's 2 kinds (6 O at a mean 2.19 Å in the crystal). HSE06's, DD-r²SCAN's and r²SCAN's rest on an extended curve.", "HSE06": 0.0, "r²SCAN": 0.0}, {"member": "Mo_Ga in wurtzite GaN", "note": "HSE06's, DD-r²SCAN's, HISS's and r²SCAN's rest on an extended curve."}, {"member": "Mo_Al in wurtzite AlN", "note": "HSE06's is over 2.5."}, {"member": "Mo_Al in α-Al₂O₃", "note": "Its own record has further notes. HSE06's is over 2.5."}]}, {"quantity": "the classical barrier to capturing a hole, in eV, where the level is in the gap and the curves give one under 2.5", "methods_and_checks": ["DFT, in supercells of 120 to 224 sites, with the screened hybrid HSE06, r²SCAN with 1/ε∞ of exact exchange (DD-r²SCAN), the middle-range hybrid HISS and plain r²SCAN. Each has its own band edges and its own curves, along the line between the two charges' minima. A small v is a vacancy. These missed their lab check: half of 16 in HSE06 were 0.12 to 2.3 eV where the measured activation energy is under 0.09, so a high one doesn't show that the real capture is slow."], "members": [{"member": "Mo_Zn in wurtzite ZnO", "note": "HSE06's rests on an extended curve.", "HSE06": 0.0, "DD-r²SCAN": 0.03, "HISS": 0.01, "r²SCAN": 0.08}, {"member": "Mo_In in bixbyite In₂O₃", "note": "It lies on site 2 of In's 2 kinds (6 O at a mean 2.19 Å in the crystal).", "r²SCAN": 0.04}, {"member": "Mo_Ga in wurtzite GaN", "HSE06": 0.02, "DD-r²SCAN": 0.06, "HISS": 0.02, "r²SCAN": 0.0}, {"member": "Mo_Al in wurtzite AlN", "HSE06": 0.02, "DD-r²SCAN": 0.09, "HISS": 0.03, "r²SCAN": 0.0}, {"member": "Mo_Al in α-Al₂O₃", "note": "Its own record has further notes.", "HSE06": 0.02, "HISS": 0.03, "r²SCAN": 0.01}]}]}